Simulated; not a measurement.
{"molecule": "ScCl2", "what": "How scandium dichloride ionises, takes up an electron and breaks into ions, in the gas", "formula": "Cl2Sc", "about": "Each species is calculated as one molecule in vacuum, in its lowest form found. Molecules are chosen to fill series, and some have never been made.", "series": ["The ions of MCl2, in the gas", "The ions of ScX2, in the gas", "The ions of ScClₙ, in the gas", "Ions by the loss of Cl from MCl2, in the gas", "Ions by the loss of X from ScX2, in the gas", "Ions by the loss of Cl from ScClₙ, in the gas"], "method": {"program": "PySCF 2.15.1, with density fitting. Our own code converges most of its orbitals, by direct minimisation, moves the atoms, and does some of its sums in a faster order.", "structures": "Relaxed in ωB97X-D3(BJ) and def2-TZVP (def2-SVP on C and H past 12 atoms), with core potentials beyond Kr, and with diffuse s and p functions for an anion. Differences of its forces gave the harmonic vibrations. Hirshfeld's charges and spins rest on spherical, spin-restricted Hartree–Fock atoms in their ground configurations, with fractional fillings.", "search": "A neutral's shapes, conformers and spins were searched with the learned potential OrbMol-v2, and then with DFT. Each ion was relaxed in its likely spins, first in def2-SVP, from the neutral's structure, from forms that the potential proposed and, with up to 8 atoms, from stretched and bent ones. It's the lowest form that any start reached, even if its bonds changed. Other isomers weren't searched for, and may lie lower.", "energies": "Differences of single points on those structures, with all electrons and scalar relativity (X2C), in x2c-TZVPPall with diffuse s, p and d functions (on H, x2c-TZVPall with a diffuse s). Each electronic state is the lowest found in ωB97X-D3(BJ), and the other methods start from it. Open shells are unrestricted, and so is a singlet where that was found to lower it. The main method is ωB97M-V, whose VV10 term is added after convergence, and B2GP-PLYP is a double hybrid. Each species has the spin that is lowest in ωB97M-V, unless all three other functionals put another lower. PBE0, and r²SCAN more so, tend to spread a hole or an extra electron too widely, which makes such ions too stable. An anion counts only if it holds its electron, in ωB97M-V and at its own structure, since the energy of one that doesn't depends on the basis.", "CCSD(T)": "On BHandHLYP's determinant of the same state, in x2c-QZVPPall with diffuse s to f functions (on H, x2c-TZVPPall with diffuse s and p). The empty orbitals are cut to the natural ones with fillings over about 10⁻⁴, and MP2 adds the rest. The valence is correlated, with the outer core of groups 1 to 12 and the filled d shell of groups 13 and 14. It isn't extrapolated to a complete basis.", "shared_terms": "Every method's value includes the same spin–orbit shift, from two-component X2C with Boettger's screening, in a split-valence basis, with 30% exact and 70% non-collinear Slater exchange, whose spin part is scaled where a transition metal's spin would otherwise change. In tests that scaling itself lowered a state by up to 0.14 eV (2% of an ionisation energy), and which states had it isn't recorded. The shift can also miss much of a degenerate level's lowering, which matters most in small radicals of heavy metals. Adiabatic values and thresholds are for 0 K, with the same unscaled zero-point energies. Vertical ones have none. An affinity is positive where the anion lies below the neutral.", "neutrals_whose_search_was_refined_in_PBE0-D3(BJ)_in_dft": ["ScCl2", "ScCl"]}, "checks_against_measurements": ["On 24 measured vertical ionisation energies of transition metals' compounds (d⁰ and d¹⁰ halides and oxides, metallocenes and two carbonyls), ωB97M-V is off by a mean of 0.22 eV (2.3%), which passes the limit of 5% that was set beforehand, as do its trends. It had no case like this one, so this counts as unchecked.", "On 23 measured adiabatic ionisation energies of transition metals' compounds (small oxides, carbonyls, Cp compounds and three monofluorides), ωB97M-V is off by a mean of 0.22 eV (2.9%), which passes the limit of 5% that was set beforehand, as do its trends. It had no case like this one, so this counts as unchecked.", "On 36 measured adiabatic electron affinities of transition metals' compounds (mostly oxides and carbonyls, with only two halides), ωB97M-V is off by a mean of 0.20 eV (9.8%), which passes the limit of 12% that was set beforehand, as do its trends. It had no case like this one, so this counts as unchecked.", "On 14 measured vertical detachment energies (two thirds of them of metal halides' closed-shell anions), ωB97M-V is off by a mean of 0.13 eV (2.7%), but that is too few to judge. It gave no value for 1 more. Its mean signed error is -2.0%, and its largest is 0.22 eV. Its differences between related molecules are 17% off, and 5 of the 5 that are clearly not zero have the right sign. The other methods' mean errors are PBE0-D3(BJ) 11.1% on 14, r²SCAN-D4 15.0% on 14, B2GP-PLYP-D3(BJ) 5.4% on 14, CCSD(T) 1.2% on 14.", "On 16 measured thresholds of dissociative ionisation (of halomethanes, three hydrides and three carbonyls), ωB97M-V is off by a mean of 0.25 eV (2.1%), which passes the limit of 3% that was set beforehand, as do its trends. It had no case like this one, so this counts as unchecked.", "Vertical affinities and the other thresholds have no check of their own."], "check_of_the_search": "120 of these molecules, of up to 25 atoms, were drawn at random and calculated again from other starts, with twice the search. Of 63 main-group ones, 59 kept their ionisation energies and adiabatic affinity within 0.05 eV (about 0.5% of an ionisation energy), and in 1 a value changed by over 0.2 eV or only one search found the ion. Of 57 with a transition metal, 54 kept their ionisation energies and adiabatic affinity within 0.05 eV (about 0.5% of an ionisation energy), and in none a value changed by over 0.2 eV or only one search found the ion.", "check_in_a_second_code": "Psi4 1.11 repeated ωB97M-V's single points for 56 small molecules drawn at random, from its own first guess and with no search for the electronic state. Of 99 adiabatic ionisation energies and affinities, 88 agree within 0.02 eV (about 0.2% of an ionisation energy, or 1% of an affinity), and 9 differ by over 0.1 eV. In 8 of those Psi4's total energies are the higher, as they would be if it stopped in a higher state. The median difference is 0.3 meV. ", "doubts": ["Some of these results are doubtful; see the notes after them."], "ionisation": {"vertical_ionisation_energy": {"eV": {"ωB97M-V": 7.77, "PBE0-D3(BJ)": 7.65, "r²SCAN-D4": 7.58, "B2GP-PLYP-D3(BJ)": 7.58, "CCSD(T)": 7.52}, "agreement": "They agree on its sign, and span 0.25 eV (3% of ωB97M-V's).", "of_which_eV": {"spin–orbit": 0.0}}, "adiabatic_ionisation_energy": {"eV": {"ωB97M-V": 7.17, "PBE0-D3(BJ)": 7.01, "r²SCAN-D4": 6.94, "B2GP-PLYP-D3(BJ)": 7.01, "CCSD(T)": 6.92}, "agreement": "They agree on its sign, and span 0.25 eV (3% of ωB97M-V's).", "of_which_eV": {"zero-point": 0.02, "spin–orbit": 0.0}}, "the_ion's_relaxation_from_the_neutral's_structure_in_ωB97M-V_eV": -0.61, "the_orbital_that_is_emptied_in_ωB97M-V": {"percent_on": {"Sc 3d": 71, "beyond the free atoms' filled and partly filled shells": 29}, "rms_radius_Å": 1.1, "without_that_electron_it_is_a": "singlet"}}, "attachment": {"vertical_electron_affinity": {"eV": {"ωB97M-V": 1.56, "PBE0-D3(BJ)": 1.49, "r²SCAN-D4": 1.42, "B2GP-PLYP-D3(BJ)": 1.62, "CCSD(T)": 1.76}, "agreement": "They agree on its sign, and span 0.34 eV (22% of ωB97M-V's).", "of_which_eV": {"spin–orbit": 0.0}}, "adiabatic_electron_affinity": {"eV": {"ωB97M-V": 1.57, "PBE0-D3(BJ)": 1.5, "r²SCAN-D4": 1.44, "B2GP-PLYP-D3(BJ)": 1.63, "CCSD(T)": 1.76}, "agreement": "They agree on its sign, and span 0.32 eV (20% of ωB97M-V's).", "of_which_eV": {"zero-point": 0.01, "spin–orbit": 0.0}}, "anion's_vertical_detachment_energy": {"eV": {"ωB97M-V": 1.56, "PBE0-D3(BJ)": 1.49, "r²SCAN-D4": 1.45, "B2GP-PLYP-D3(BJ)": 1.62, "CCSD(T)": 1.75}, "agreement": "They agree on its sign, and span 0.30 eV (19% of ωB97M-V's).", "of_which_eV": {"spin–orbit": 0.0}}, "the_ion's_relaxation_from_the_neutral's_structure_in_ωB97M-V_eV": 0.0, "the_extra_electron's_orbital_in_the_relaxed_anion_in_ωB97M-V": {"percent_on": {"Sc 4s": 58, "Sc 3d": 34, "beyond the free atoms' filled and partly filled shells": 9}, "rms_radius_Å": 2.0, "without_that_electron_it_is_a": "doublet"}}, "breaking": {"a_threshold_is": "The least energy that an electron has to bring, for two parts at rest in their lowest forms. An ion can appear later than that, since no barrier or rate of breaking is calculated, and attachment happens only at the molecule's resonances, which aren't calculated either. A negative threshold means that the step gives out energy. To break a bond into neutrals or an ion pair, an electron usually has to excite the molecule first, which can take several eV more than the energy given. Only the breaks that are listed were calculated, and another, such as one within a ligand or the loss of H2 or HX, may need less.", "breaks": [{"parts": [{"species": "ScCl", "name": "scandium monochloride", "spins": {"ScCl": "singlet", "ScCl⁺": "doublet", "ScCl⁻": "doublet"}, "in_ωB97M-V_eV": {"adiabatic ionisation energy": 6.47, "adiabatic electron affinity": 1.1}}, {"species": "Cl", "name": "chlorine atom", "spins": {"Cl": "doublet", "Cl⁺": "triplet", "Cl⁻": "singlet"}, "in_ωB97M-V_eV": {"adiabatic ionisation energy": 12.99, "adiabatic electron affinity": 3.59}}], "thresholds": [{"bond dissociation energy at 0 K": "ScCl2 → ScCl + Cl", "eV": {"ωB97M-V": 4.97, "PBE0-D3(BJ)": 4.97, "r²SCAN-D4": 5.08, "B2GP-PLYP-D3(BJ)": 4.96, "CCSD(T)": 4.82}, "agreement": "They agree on its sign, and span 0.26 eV (5% of ωB97M-V's).", "of_which_eV": {"zero-point": -0.03, "spin–orbit": -0.04}}, {"dissociative ionisation": "e⁻ + ScCl2 → ScCl⁺ + Cl + 2 e⁻", "eV": {"ωB97M-V": 11.44, "PBE0-D3(BJ)": 11.39, "r²SCAN-D4": 11.58, "B2GP-PLYP-D3(BJ)": 11.47, "CCSD(T)": 11.5}, "agreement": "They agree on its sign, and span 0.19 eV (2% of ωB97M-V's).", "of_which_eV": {"zero-point": -0.02, "spin–orbit": -0.04}, "dissociation_energy_of_ScCl2⁺_into_these_in_ωB97M-V_eV": 4.27}, {"dissociative ionisation": "e⁻ + ScCl2 → ScCl + Cl⁺ + 2 e⁻", "eV": {"ωB97M-V": 17.95, "PBE0-D3(BJ)": 17.94, "r²SCAN-D4": 18.1, "B2GP-PLYP-D3(BJ)": 17.84, "CCSD(T)": 17.72}, "agreement": "They agree on its sign, and span 0.38 eV (2% of ωB97M-V's).", "of_which_eV": {"zero-point": -0.03, "spin–orbit": -0.02}, "dissociation_energy_of_ScCl2⁺_into_these_in_ωB97M-V_eV": 10.78}, {"dissociative attachment": "e⁻ + ScCl2 → ScCl⁻ + Cl", "eV": {"ωB97M-V": 3.87, "PBE0-D3(BJ)": 3.83, "r²SCAN-D4": 4.05, "B2GP-PLYP-D3(BJ)": 3.84, "CCSD(T)": 3.66}, "agreement": "They agree on its sign, and span 0.39 eV (10% of ωB97M-V's).", "of_which_eV": {"zero-point": -0.03, "spin–orbit": -0.04}, "dissociation_energy_of_ScCl2⁻_into_these_in_ωB97M-V_eV": 5.44}, {"dissociative attachment": "e⁻ + ScCl2 → ScCl + Cl⁻", "eV": {"ωB97M-V": 1.38, "PBE0-D3(BJ)": 1.45, "r²SCAN-D4": 1.51, "B2GP-PLYP-D3(BJ)": 1.45, "CCSD(T)": 1.3}, "agreement": "They agree on its sign, and span 0.21 eV (15% of ωB97M-V's).", "of_which_eV": {"zero-point": -0.03, "spin–orbit": 0.0}, "dissociation_energy_of_ScCl2⁻_into_these_in_ωB97M-V_eV": 2.95}, {"ion pair": "e⁻ + ScCl2 → ScCl⁺ + Cl⁻ + e⁻", "eV": {"ωB97M-V": 7.85, "PBE0-D3(BJ)": 7.87, "r²SCAN-D4": 8.0, "B2GP-PLYP-D3(BJ)": 7.96, "CCSD(T)": 7.97}, "agreement": "They agree on its sign, and span 0.15 eV (2% of ωB97M-V's).", "of_which_eV": {"zero-point": -0.02, "spin–orbit": 0.0}}]}], "notes": ["In ωB97M-V the lowest dissociative ionisation here is e⁻ + ScCl2 → ScCl⁺ + Cl + 2 e⁻, at 11.44 eV. It's the lowest in the other methods too.", "In ωB97M-V the lowest dissociative attachment here is e⁻ + ScCl2 → ScCl + Cl⁻, at 1.38 eV. It's the lowest in the other methods too."]}, "structures": [{"species": "ScCl2", "spin": "doublet", "⟨S²⟩_in_ωB97M-V": 0.75, "in_ωB97X-D3(BJ)": {"parts": [{"part": "Sc", "count": 1, "Hirshfeld_charge_e": 0.66, "Hirshfeld_spin": 0.98}, {"part": "Cl", "count": 2, "distances_Å": {"Sc–Cl": 2.355}, "Hirshfeld_charge_e": -0.33, "Hirshfeld_spin": 0.01}], "angles_degrees": {"Cl–Sc–Cl": [179]}, "zero_point_energy_eV": 0.053, "harmonic_wavenumbers_cm⁻¹": "41 43 314 458", "atoms_Å": "Sc 0.000 0.000 0.000; Cl 2.292 -0.064 0.536; Cl -2.291 0.085 -0.539"}}, {"species": "ScCl2⁺", "spin": "singlet", "spins_relaxed": ["singlet", "triplet"], "starts_relaxed": {"by the learned potential": 20, "by DFT": 7}, "in_ωB97X-D3(BJ)": {"parts": [{"part": "Sc", "count": 1, "Hirshfeld_charge_e": 1.15}, {"part": "Cl", "count": 2, "distances_Å": {"Sc–Cl": 2.181}, "Hirshfeld_charge_e": -0.07}], "angles_degrees": {"Cl–Sc–Cl": [117]}, "zero_point_energy_eV": 0.071, "harmonic_wavenumbers_cm⁻¹": "103 495 553", "atoms_Å": "Sc 0.000 0.000 0.000; Cl 1.548 -0.095 1.534; Cl -2.074 -0.005 0.676"}}, {"species": "ScCl2⁻", "spin": "singlet", "⟨S²⟩_in_ωB97M-V": 0.05, "spins_relaxed": ["singlet", "triplet"], "electronic_energies_of_other_low_spins_over_this_one_eV": {"triplet": {"ωB97M-V": 0.4, "PBE0-D3(BJ)": 0.14, "r²SCAN-D4": 0.09, "B2GP-PLYP-D3(BJ)": 0.38}}, "starts_relaxed": {"by the learned potential": 32, "by DFT": 12}, "in_ωB97X-D3(BJ)": {"parts": [{"part": "Sc", "count": 1, "Hirshfeld_charge_e": -0.15, "Hirshfeld_spin": 0.0}, {"part": "Cl", "count": 2, "distances_Å": {"Sc–Cl": 2.372}, "Hirshfeld_charge_e": -0.42, "Hirshfeld_spin": 0.0}], "angles_degrees": {"Cl–Sc–Cl": [179]}, "zero_point_energy_eV": 0.044, "harmonic_wavenumbers_cm⁻¹": "25 29 264 398", "atoms_Å": "Sc 0.000 0.000 0.000; Cl 2.296 -0.053 0.593; Cl -2.306 0.062 -0.550"}}], "notes_on_the_results": {"doubts": ["In the reference determinant of CCSD(T), ScCl2⁻ is a mixture of spins (⟨S²⟩ is 0.34, against 0.00 for a pure singlet), which makes CCSD(T) less sure.", "The methods disagree on the spin of ScCl: the triplet is lower in PBE0-D3(BJ) and r²SCAN-D4, by up to 0.09 eV. The relaxed ScCl is taken as the singlet in every method.", "In ωB97M-V, ScCl is a mixture of spins (⟨S²⟩ is 0.41, against 0.00 for a pure singlet), and no energy is corrected for that.", "In the reference determinant of CCSD(T), ScCl2⁻ at the neutral's structure is a mixture of spins (⟨S²⟩ is 0.31, against 0.00 for a pure singlet), which makes CCSD(T) less sure.", "The lowest state of ScCl2⁻ at the neutral's structure differs from the neutral's by more than one electron's orbital, so a spectrum's first strong band may be another's.", "In r²SCAN-D4, ScCl2 at the anion's structure slid away from the electronic state that it started in.", "The lowest state of ScCl2 at the anion's structure differs from the anion's by more than one electron's orbital, so a spectrum's first strong band may be another's."]}, "run_times": ["ωB97X-D3(BJ) relaxations of a neutral species, with its vibrations, and its single points in four functionals and with spin–orbit coupling, and its ions at that structure, its Hartree–Fock orbitals and its dipole in small fields, in PySCF, 3 runs (1 to 3 atoms): 20 to 488 s each on 4 vCPUs (AMD EPYC).", "CCSD(T) in a quadruple-zeta basis, in PySCF, 3 runs (3 atoms): 49 to 475 s each on 8 vCPUs (AMD EPYC).", "search over the ions' shapes, conformers and spins, with the learned potential OrbMol-v2 (3 atoms): 20 s on 4 vCPUs (AMD EPYC).", "ωB97X-D3(BJ) relaxations of a cation, with its vibrations, and its single points in four functionals and with spin–orbit coupling, in PySCF, 3 runs (1 to 3 atoms): 14 to 175 s each on 4 vCPUs (AMD EPYC).", "ωB97X-D3(BJ) relaxations of an anion, with its vibrations, and its single points in four functionals and with spin–orbit coupling, in PySCF, 3 runs (1 to 3 atoms): 13 to 475 s each on 4 vCPUs (AMD EPYC).", "CCSD(T) in a quadruple-zeta basis, in PySCF, 6 runs (1 to 2 atoms): 6 to 129 s each on 4 vCPUs (AMD EPYC).", "a repeat of two charges' ωB97M-V single points, for the orbital between them, in PySCF, 2 runs (3 atoms): 42 to 59 s each on 4 vCPUs (AMD EPYC, Intel Xeon)."]}